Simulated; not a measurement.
{"formula": "BaCu2O2", "space_group": "I4_1/amd", "property": "electric field gradients and quadrupole couplings", "method": {"name": "r²SCAN", "program": "dft", "known_error": "In our tests on 74 crystals, 83 quadrupole couplings of various elements lay typically 10% from the measured ones, and within 25% four times in five, though small ones can be far off."}, "notes": ["The gradients are for atoms at rest. Vzz is the tensor's principal value of largest size. A coupling is the size of eQVzz/h, for the isotope's tabulated quadrupole moment Q (Stone, IAEA, INDC(NDS)-0833, 2021).", "The remaining notes are on the crystal's structure and ground state.", "r²SCAN puts Cu's and Ag's filled d levels too high, so such a compound's gap is typically 0.8 to 1.5 eV too narrow, and can close."], "caution": "Some of these results are doubtful; see the notes after them.", "values": {"sites": {"Ba": {"Vzz_1e21_V_per_m2": -8.49, "asymmetry": 0.0, "isotope": "137Ba", "quadrupole_coupling_size_MHz": 48.5, "highest_NQR_line_MHz": 24.2}, "Cu": {"Vzz_1e21_V_per_m2": -9.89, "asymmetry": 0.52, "Vzz_axis": "towards a neighbouring O", "isotope": "63Cu", "quadrupole_coupling_size_MHz": 52.6, "highest_NQR_line_MHz": 27.4}, "O": {"Vzz_1e21_V_per_m2": -4.32, "asymmetry": 0.84, "isotope": "17O", "quadrupole_coupling_size_MHz": 2.68, "highest_NQR_line_MHz": 0.726}}}, "structure": {"origin_choice": 2, "cell": {"a": 5.729, "c": 10.034}, "sites": [["Ba", "4a", 0, 0.75, 0.125], ["Cu", "8d", 0, 0, 0.5], ["O", "8e", 0, 0.25, 0.1372]], "relaxed_in": "r²SCAN", "starting_structure": "a measured one from the Crystallography Open Database"}, "ground_state": {"method": "r²SCAN", "program": "dft", "energy_above_hull_meV_per_atom": 0, "magnetic_order": "none"}, "notes_on_the_results": {"notes": ["By Löwdin's projections, Cu's d orbitals hold 9.62 electrons, and dxy + dx²−y² − (dxz + dyz)/2 − dz² is +0.31, with z along the axis of Vzz. These counts move charge from anions to cations, so they compare only between sites with like neighbours, and to about 0.03 electron. A positive imbalance makes Vzz more positive, but uneven p orbitals, which aren't counted, often outweigh it.", "Where the asymmetry is near 1, Vzz's sign and axis say little."]}, "run_times": {"this_property": ["r²SCAN single point with electric field gradients (10 atoms, 245 k-points): 6 s on 4 vCPUs (AMD EPYC).", "r²SCAN single point (10 atoms, 245 k-points): 8 s on 4 vCPUs (AMD EPYC).", "Together these used 56 vCPU-seconds."]}}